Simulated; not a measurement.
{"material": "amorphous B₂Ti₂O₇ on AlGaAs₂", "family": "amorphous insulators on silicon, germanium and other cubic channels", "design": {"channel": "AlGaAs2", "host": "B", "guest": "Ti", "share": 0.5, "nitrogen": 0}, "what": "one periodic stack of amorphous B₂Ti₂O₇ and AlGaAs₂(001), with two interfaces", "formula": "Al24Ga24Ti26As40B26O103", "method": "A stack is periodic, with two abrupt interfaces on AlGaAs₂(001), and has no native oxide, interlayer, hydrogen or fixed charge. Both of the channel's faces end in Al and Ga. The insulator has just enough extra anions to take the electrons of the faces' cut bonds. The channel is an unstrained, ordered cell of eight atoms, and not a random alloy. The insulator was melted and quenched between the faces by the learned potential PET-MAD, with every mass set to 25 u, under restraints that keep the channel whole, its back bonds free of anions, the anions apart and the film unpolarised. Then r²SCAN relaxed it for up to about eight steps at one k-point, with the channel's inner planes held, and lined up the two sides by the potentials at their atoms. The insulator's edges are medians over 6 cells of the glass alone, which PET-MAD quenched and r²SCAN relaxed. They are from PBE0 with 1/ε∞ of exact exchange, in one snapshot of PET-MAD's zero-point and 300 K vibrations. The channel's edges are HSE06's at r²SCAN's lattice, with the valence edge raised as spin–orbit coupling raises r²SCAN's. The code is our DFT code, but for the channel's lattice and spin–orbit shift and the glass's ε∞, which are VASP's.", "check_against_measurements": {"summary": "This method failed its check, against internal photoemission from one group on 12 channels and photoemission from seven groups on silicon. Between channels, a change in the insulator's conduction edge over the channel's valence edge was 0.68 eV off (root mean square), where 0.5 was allowed and predicting no change gives 0.70. A change of insulator was 0.69 eV off for electrons, against 0.64, and 0.87 for holes, against 0.92. Without silica, both were about twice as far off as predicting no change. Against internal photoemission, the conduction edges of insulators other than silica lay 0.5 eV too low on silicon, on average, and 0.5 eV too high on germanium. Barriers for holes were 0.7 eV too high on average, and Al₂O₃'s and HfO₂'s on silicon 0.9 to 2.3 eV too high. Nine of the alloy channels weren't compared, SiGe among them. The channel's gap, which the barrier for electrons subtracts, is unchecked, as are the density, the permittivity and the bonds.", "properties": {}}, "caveats": ["The potential feels no long-range field, and it sets where the ions near the interface end up, and so the interface's dipole. Melting eight pairs again in r²SCAN moved their mean barriers by up to 0.7 eV, and the standard errors leave that out.", "A stack has a gap if r²SCAN gives it over 0.3 eV at its one k-point. The others are averaged in, and the mean is unsound if they are the majority.", "By our own rule, a cell is partly crystallised if its cations' strongest Bragg peak is over half a perfect crystal's. Glassy ones have 0.15 to 0.4 of it, and some lie between.", "The hybrid's gaps of these glasses can miss those of real films by about 2 eV either way. Silica's is 9.9 eV against a measured 8.9 (Afanas'ev and Stesmans, 2000)."], "this_stack": {"electron_barrier_ev": 0.232, "hole_barrier_ev": 4.204, "r2scan_gap_at_one_k_point_ev": 0.66}, "mean_of_all_stacks": {"electron_barrier_ev": 0.359, "hole_barrier_ev": 4.077, "percent_with_a_gap": 90.0}, "partly_crystallised": false, "strongest_bragg_peak_of_the_cations": 0.133, "mean_atom_of_the_channel_faces": {"bonds_to_insulator_anions": 2.125, "bonds_to_insulator_cations": 0.125, "bonds_along_the_face": 0.0, "share_with_under_four_bonds": 0.125}, "largest_force_left_ev_angstrom": 0.055, "quench_ps": 14.7, "structure_from_learned_potential": {"lattice_angstrom": [[11.347, 0.0, 0.0], [0.0, 11.347, 0.0], [0.0, 0.0, 30.743]], "sites_fractional": [["Al", 0.986, 0.9916, 0.4677], ["Ga", 0.2791, 0.289, 0.4649], ["Al", 0.9644, 0.4484, 0.468], ["Ga", 0.2876, 0.7845, 0.4442], ["Al", 0.4806, 0.9832, 0.4654], ["Ga", 0.7517, 0.2532, 0.4604], ["Al", 0.483, 0.5069, 0.4669], ["Ga", 0.7328, 0.7219, 0.4485], ["As", 0.1209, 0.3724, 0.4178], ["As", 0.3776, 0.1307, 0.4194], ["As", 0.1177, 0.8828, 0.4161], ["As", 0.3754, 0.6175, 0.4108], ["As", 0.6152, 0.375, 0.4185], ["As", 0.8761, 0.1213, 0.4169], ["As", 0.6223, 0.8793, 0.4146], ["As", 0.883, 0.6048, 0.4159], ["Al", 0.0012, 0.2484, 0.3703], ["Ga", 0.2521, 0.0085, 0.3709], ["Al", 0.9995, 0.7455, 0.3705], ["Ga", 0.2406, 0.4959, 0.3691], ["Al", 0.4999, 0.2472, 0.3706], ["Ga", 0.75, 0.9993, 0.3695], ["Al", 0.502, 0.7509, 0.3683], ["Ga", 0.7455, 0.493, 0.37], ["As", 0.1246, 0.125, 0.323], ["As", 0.3754, 0.375, 0.323], ["As", 0.1246, 0.625, 0.323], ["As", 0.3754, 0.875, 0.323], ["As", 0.6246, 0.125, 0.323], ["As", 0.8754, 0.375, 0.323], ["As", 0.6246, 0.625, 0.323], ["As", 0.8754, 0.875, 0.323], ["Al", 0.0, 0.0, 0.2768], ["Ga", 0.25, 0.25, 0.2768], ["Al", 0.0, 0.5, 0.2768], ["Ga", 0.25, 0.75, 0.2768], ["Al", 0.5, 0.0, 0.2768], ["Ga", 0.75, 0.25, 0.2768], ["Al", 0.5, 0.5, 0.2768], ["Ga", 0.75, 0.75, 0.2768], ["As", 0.1246, 0.375, 0.2307], ["As", 0.3754, 0.125, 0.2307], ["As", 0.1246, 0.875, 0.2307], ["As", 0.3754, 0.625, 0.2307], ["As", 0.6246, 0.375, 0.2307], ["As", 0.8754, 0.125, 0.2307], ["As", 0.6246, 0.875, 0.2307], ["As", 0.8754, 0.625, 0.2307], ["Al", 0.0, 0.25, 0.1845], ["Ga", 0.25, 0.0, 0.1845], ["Al", 0.0, 0.75, 0.1845], ["Ga", 0.25, 0.5, 0.1845], ["Al", 0.5, 0.25, 0.1845], ["Ga", 0.75, 0.0, 0.1845], ["Al", 0.5, 0.75, 0.1845], ["Ga", 0.75, 0.5, 0.1845], ["As", 0.1246, 0.125, 0.1384], ["As", 0.3754, 0.375, 0.1384], ["As", 0.1246, 0.625, 0.1384], ["As", 0.3754, 0.875, 0.1384], ["As", 0.6246, 0.125, 0.1384], ["As", 0.8754, 0.375, 0.1384], ["As", 0.6246, 0.625, 0.1384], ["As", 0.8754, 0.875, 0.1384], ["Al", 0.9949, 0.0061, 0.0912], ["Ga", 0.2481, 0.2501, 0.09], ["Al", 0.9997, 0.4998, 0.0914], ["Ga", 0.2458, 0.7571, 0.0916], ["Al", 0.5061, 0.9935, 0.0917], ["Ga", 0.7565, 0.24, 0.0921], ["Al", 0.4921, 0.5048, 0.0931], ["Ga", 0.7542, 0.7481, 0.0929], ["As", 0.113, 0.368, 0.0429], ["As", 0.382, 0.1171, 0.0458], ["As", 0.1103, 0.8736, 0.0446], ["As", 0.3767, 0.6393, 0.0447], ["As", 0.6162, 0.3662, 0.0539], ["As", 0.8865, 0.1351, 0.0425], ["As", 0.6347, 0.8707, 0.0454], ["As", 0.8871, 0.6368, 0.0457], ["Al", 0.9554, 0.3093, 0.977], ["Ga", 0.2426, 0.9974, 0.0032], ["Al", 0.0059, 0.7764, 0.9791], ["Ga", 0.2208, 0.529, 0.0098], ["Al", 0.505, 0.2514, 0.001], ["Ga", 0.7829, 0.9804, 0.0016], ["Al", 0.5456, 0.7193, 0.9985], ["Ga", 0.7271, 0.5181, 0.0202], ["O", 0.3361, 0.8735, 0.5635], ["O", 0.6188, 0.6097, 0.469], ["O", 0.728, 0.0129, 0.9447], ["O", 0.4962, 0.9589, 0.9076], ["O", 0.3413, 0.3095, 0.7087], ["O", 0.6274, 0.0759, 0.6551], ["Ti", 0.6054, 0.759, 0.6936], ["O", 0.7379, 0.8734, 0.705], ["O", 0.4617, 0.5839, 0.5193], ["O", 0.4299, 0.2954, 0.7782], ["O", 0.8744, 0.3628, 0.6504], ["O", 0.9503, 0.0406, 0.8799], ["O", 0.0879, 0.4706, 0.7067], ["O", 0.2567, 0.8224, 0.6476], ["O", 0.3014, 0.1807, 0.8396], ["O", 0.0964, 0.617, 0.9829], ["O", 0.3642, 0.6298, 0.5976], ["B", 0.7633, 0.587, 0.6462], ["O", 0.1825, 0.2228, 0.506], ["Ti", 0.4572, 0.8724, 0.7711], ["O", 0.8852, 0.8858, 0.4833], ["O", 0.8451, 0.8919, 0.5594], ["O", 0.8329, 0.193, 0.8135], ["Ti", 0.9626, 0.0945, 0.8244], ["O", 0.1137, 0.8245, 0.9414], ["O", 0.54, 0.7766, 0.8751], ["Ti", 0.2094, 0.9812, 0.65], ["O", 0.1799, 0.6099, 0.6589], ["O", 0.8945, 0.8864, 0.969], ["O", 0.6628, 0.623, 0.8537], ["Ti", 0.8727, 0.759, 0.7005], ["B", 0.4254, 0.3649, 0.6835], ["B", 0.9255, 0.6905, 0.8953], ["B", 0.5862, 0.0345, 0.6146], ["O", 0.2702, 0.0459, 0.6006], ["O", 0.7205, 0.3606, 0.7299], ["O", 0.1726, 0.7323, 0.8163], ["O", 0.7412, 0.7034, 0.6562], ["O", 0.0408, 0.199, 0.9538], ["Ti", 0.623, 0.1046, 0.8972], ["B", 0.211, 0.1979, 0.8108], ["Ti", 0.379, 0.5018, 0.5609], ["O", 0.9394, 0.3694, 0.7478], ["O", 0.4355, 0.72, 0.789], ["B", 0.5192, 0.838, 0.9124], ["O", 0.6688, 0.5114, 0.5575], ["O", 0.2567, 0.0325, 0.5237], ["O", 0.4269, 0.1597, 0.8992], ["O", 0.2231, 0.0962, 0.9502], ["O", 0.5586, 0.0489, 0.5068], ["O", 0.3919, 0.3176, 0.974], ["O", 0.4627, 0.5791, 0.8711], ["O", 0.581, 0.9389, 0.7969], ["O", 0.7835, 0.5475, 0.7977], ["O", 0.4037, 0.3499, 0.8668], ["B", 0.103, 0.5181, 0.6671], ["Ti", 0.7439, 0.5275, 0.7406], ["O", 0.9785, 0.1379, 0.7537], ["O", 0.0668, 0.9951, 0.6868], ["B", 0.9219, 0.4502, 0.6208], ["O", 0.8251, 0.1999, 0.6857], ["O", 0.7038, 0.1986, 0.5187], ["O", 0.5632, 0.7557, 0.5643], ["O", 0.9396, 0.8198, 0.7511], ["Ti", 0.7466, 0.0342, 0.6893], ["O", 0.8547, 0.9654, 0.8], ["O", 0.5166, 0.9386, 0.6158], ["O", 0.8549, 0.5567, 0.6212], ["Ti", 0.1057, 0.128, 0.7101], ["B", 0.384, 0.6319, 0.7652], ["O", 0.255, 0.945, 0.8705], ["Ti", 0.1109, 0.7589, 0.6248], ["O", 0.0342, 0.2305, 0.6702], ["O", 0.2319, 0.2239, 0.7665], ["O", 0.6974, 0.3337, 0.5959], ["O", 0.2136, 0.2999, 0.9319], ["O", 0.0462, 0.4774, 0.6303], ["O", 0.4896, 0.7163, 0.6541], ["O", 0.053, 0.0574, 0.5117], ["O", 0.3946, 0.4711, 0.6657], ["Ti", 0.444, 0.8006, 0.5979], ["O", 0.6114, 0.2049, 0.9643], ["Ti", 0.0787, 0.5144, 0.563], ["B", 0.6183, 0.4164, 0.5786], ["B", 0.7184, 0.2502, 0.9484], ["O", 0.225, 0.455, 0.5619], ["O", 0.871, 0.7931, 0.8876], ["B", 0.0105, 0.5617, 0.9581], ["O", 0.9727, 0.6225, 0.8635], ["O", 0.2555, 0.0916, 0.6894], ["O", 0.8522, 0.9937, 0.6437], ["B", 0.9436, 0.9026, 0.7819], ["Ti", 0.4535, 0.419, 0.8149], ["O", 0.3662, 0.5248, 0.7851], ["O", 0.3939, 0.8628, 0.4739], ["O", 0.0664, 0.5055, 0.7817], ["Ti", 0.845, 0.9444, 0.9083], ["O", 0.0524, 0.9442, 0.7998], ["Ti", 0.3398, 0.0173, 0.9107], ["O", 0.5986, 0.1471, 0.8396], ["O", 0.2834, 0.7169, 0.9184], ["O", 0.6256, 0.0949, 0.5788], ["O", 0.2917, 0.4849, 0.9509], ["Ti", 0.6223, 0.6446, 0.529], ["O", 0.9413, 0.6556, 0.9394], ["O", 0.0896, 0.6714, 0.5772], ["Ti", 0.0971, 0.5939, 0.8283], ["O", 0.3496, 0.6493, 0.7233], ["O", 0.0356, 0.5253, 0.5082], ["Ti", 0.3495, 0.6224, 0.6646], ["B", 0.379, 0.2326, 0.8679], ["B", 0.2292, 0.8123, 0.9383], ["O", 0.7218, 0.991, 0.8677], ["O", 0.9872, 0.7531, 0.6619], ["Ti", 0.8461, 0.2316, 0.7549], ["B", 0.5539, 0.6593, 0.8673], ["B", 0.9212, 0.2607, 0.6674], ["O", 0.5344, 0.3178, 0.6755], ["O", 0.8643, 0.3445, 0.4936], ["B", 0.3026, 0.3602, 0.9518], ["O", 0.0717, 0.9196, 0.607], ["O", 0.3819, 0.3982, 0.4873], ["B", 0.1637, 0.1083, 0.5143], ["B", 0.0285, 0.4483, 0.7449], ["O", 0.6074, 0.4531, 0.8115], ["O", 0.3065, 0.8978, 0.9563], ["O", 0.7572, 0.747, 0.5114], ["O", 0.9328, 0.4059, 0.5758], ["O", 0.3075, 0.9355, 0.7808], ["Ti", 0.3173, 0.5731, 0.8997], ["O", 0.5161, 0.7876, 0.951], ["O", 0.8675, 0.6039, 0.7181], ["B", 0.625, 0.1105, 0.5343], ["O", 0.7293, 0.2265, 0.9049], ["O", 0.4995, 0.405, 0.5819], ["O", 0.6255, 0.5963, 0.9874], ["B", 0.8313, 0.8431, 0.519], ["O", 0.6915, 0.502, 0.6659], ["B", 0.2872, 0.9841, 0.5625], ["Ti", 0.1985, 0.8872, 0.8179], ["B", 0.1555, 0.1986, 0.9452], ["O", 0.8009, 0.307, 0.9722], ["Ti", 0.6914, 0.0476, 0.8085], ["Ti", 0.6921, 0.3394, 0.6706], ["Ti", 0.8272, 0.2859, 0.5558], ["B", 0.3383, 0.2749, 0.7507], ["O", 0.2051, 0.5242, 0.864], ["O", 0.5041, 0.8705, 0.7165], ["O", 0.8935, 0.1575, 0.5768], ["O", 0.6287, 0.6439, 0.7335], ["O", 0.1016, 0.1791, 0.8256], ["O", 0.7246, 0.102, 0.7469], ["B", 0.6858, 0.54, 0.823], ["O", 0.9863, 0.4494, 0.9548], ["Ti", 0.9267, 0.9945, 0.5936]]}, "structure_after_r2scan": {"lattice_angstrom": [[11.347, 0.0, 0.0], [0.0, 11.347, 0.0], [0.0, 0.0, 30.743]], "sites_fractional": [["Al", 0.9863, 0.9923, 0.466], ["Ga", 0.2815, 0.289, 0.4659], ["Al", 0.9692, 0.4516, 0.4669], ["Ga", 0.288, 0.7866, 0.4458], ["Al", 0.487, 0.9832, 0.4641], ["Ga", 0.7547, 0.2549, 0.4595], ["Al", 0.4838, 0.5094, 0.466], ["Ga", 0.738, 0.7257, 0.4472], ["As", 0.125, 0.3723, 0.418], ["As", 0.3793, 0.1319, 0.4201], ["As", 0.1197, 0.8832, 0.4162], ["As", 0.3731, 0.6198, 0.4113], ["As", 0.6161, 0.3755, 0.4191], ["As", 0.8769, 0.1237, 0.4164], ["As", 0.6258, 0.8795, 0.4136], ["As", 0.8847, 0.6054, 0.4154], ["Al", 0.0032, 0.25, 0.37], ["Ga", 0.2533, 0.0094, 0.3708], ["Al", 0.0012, 0.7467, 0.3701], ["Ga", 0.2415, 0.4967, 0.3687], ["Al", 0.5003, 0.2479, 0.3704], ["Ga", 0.7517, 0.0013, 0.3686], ["Al", 0.5019, 0.751, 0.3682], ["Ga", 0.7458, 0.4942, 0.3697], ["As", 0.1246, 0.125, 0.323], ["As", 0.3754, 0.375, 0.323], ["As", 0.1246, 0.625, 0.323], ["As", 0.3754, 0.875, 0.323], ["As", 0.6246, 0.125, 0.323], ["As", 0.8754, 0.375, 0.323], ["As", 0.6246, 0.625, 0.323], ["As", 0.8754, 0.875, 0.323], ["Al", 0.0, 0.0, 0.2768], ["Ga", 0.25, 0.25, 0.2768], ["Al", 0.0, 0.5, 0.2768], ["Ga", 0.25, 0.75, 0.2768], ["Al", 0.5, 0.0, 0.2768], ["Ga", 0.75, 0.25, 0.2768], ["Al", 0.5, 0.5, 0.2768], ["Ga", 0.75, 0.75, 0.2768], ["As", 0.1246, 0.375, 0.2307], ["As", 0.3754, 0.125, 0.2307], ["As", 0.1246, 0.875, 0.2307], ["As", 0.3754, 0.625, 0.2307], ["As", 0.6246, 0.375, 0.2307], ["As", 0.8754, 0.125, 0.2307], ["As", 0.6246, 0.875, 0.2307], ["As", 0.8754, 0.625, 0.2307], ["Al", 0.0, 0.25, 0.1845], ["Ga", 0.25, 0.0, 0.1845], ["Al", 0.0, 0.75, 0.1845], ["Ga", 0.25, 0.5, 0.1845], ["Al", 0.5, 0.25, 0.1845], ["Ga", 0.75, 0.0, 0.1845], ["Al", 0.5, 0.75, 0.1845], ["Ga", 0.75, 0.5, 0.1845], ["As", 0.1246, 0.125, 0.1384], ["As", 0.3754, 0.375, 0.1384], ["As", 0.1246, 0.625, 0.1384], ["As", 0.3754, 0.875, 0.1384], ["As", 0.6246, 0.125, 0.1384], ["As", 0.8754, 0.375, 0.1384], ["As", 0.6246, 0.625, 0.1384], ["As", 0.8754, 0.875, 0.1384], ["Al", 0.9939, 0.0075, 0.0908], ["Ga", 0.2482, 0.2504, 0.0901], ["Al", 0.999, 0.5016, 0.0913], ["Ga", 0.2466, 0.7572, 0.0917], ["Al", 0.5057, 0.9944, 0.0916], ["Ga", 0.7562, 0.2412, 0.0925], ["Al", 0.4921, 0.5054, 0.0929], ["Ga", 0.7539, 0.7486, 0.0928], ["As", 0.1125, 0.37, 0.042], ["As", 0.3851, 0.1212, 0.0444], ["As", 0.1119, 0.8758, 0.0439], ["As", 0.3785, 0.6412, 0.044], ["As", 0.6184, 0.3689, 0.0534], ["As", 0.8869, 0.1395, 0.0415], ["As", 0.6342, 0.8719, 0.0447], ["As", 0.8879, 0.6393, 0.0448], ["Al", 0.9593, 0.3171, 0.9776], ["Ga", 0.2444, 0.0025, 0.0031], ["Al", 0.0069, 0.7816, 0.9794], ["Ga", 0.2192, 0.5342, 0.0104], ["Al", 0.5076, 0.2577, 0.0002], ["Ga", 0.7817, 0.9842, 0.0021], ["Al", 0.5464, 0.7206, 0.9977], ["Ga", 0.7294, 0.5194, 0.0186], ["O", 0.3363, 0.87, 0.5617], ["O", 0.6218, 0.6125, 0.4676], ["O", 0.7268, 0.016, 0.9441], ["O", 0.4966, 0.9684, 0.9099], ["O", 0.3503, 0.3096, 0.7084], ["O", 0.6288, 0.0726, 0.6537], ["Ti", 0.6064, 0.767, 0.6907], ["O", 0.7418, 0.8796, 0.7024], ["O", 0.4666, 0.5861, 0.5183], ["O", 0.4278, 0.3155, 0.7796], ["O", 0.8781, 0.3732, 0.6493], ["O", 0.9528, 0.0429, 0.8798], ["O", 0.0897, 0.4822, 0.7063], ["O", 0.2545, 0.8319, 0.6466], ["O", 0.3027, 0.1975, 0.84], ["O", 0.0982, 0.624, 0.9817], ["O", 0.3717, 0.6278, 0.5954], ["B", 0.764, 0.5935, 0.6436], ["O", 0.1821, 0.2197, 0.5056], ["Ti", 0.4583, 0.8842, 0.7682], ["O", 0.883, 0.8874, 0.4809], ["O", 0.848, 0.8974, 0.5574], ["O", 0.8386, 0.1971, 0.8125], ["Ti", 0.9652, 0.0955, 0.8248], ["O", 0.1101, 0.8322, 0.9399], ["O", 0.5258, 0.7892, 0.8735], ["Ti", 0.2106, 0.989, 0.647], ["O", 0.1874, 0.6146, 0.6575], ["O", 0.8953, 0.8931, 0.9683], ["O", 0.6575, 0.6417, 0.8521], ["Ti", 0.8741, 0.7634, 0.699], ["B", 0.4325, 0.3631, 0.6821], ["B", 0.9266, 0.6989, 0.8955], ["B", 0.5909, 0.0323, 0.6125], ["O", 0.2724, 0.0466, 0.5968], ["O", 0.7277, 0.3731, 0.7282], ["O", 0.1804, 0.7407, 0.8155], ["O", 0.7432, 0.7098, 0.6543], ["O", 0.0438, 0.2083, 0.9524], ["Ti", 0.6282, 0.1117, 0.8976], ["B", 0.2147, 0.2047, 0.8102], ["Ti", 0.3831, 0.4942, 0.5568], ["O", 0.948, 0.3723, 0.7479], ["O", 0.4379, 0.7315, 0.7854], ["B", 0.5146, 0.846, 0.9127], ["O", 0.6749, 0.503, 0.5524], ["O", 0.2537, 0.0259, 0.5206], ["O", 0.4297, 0.1693, 0.8983], ["O", 0.2264, 0.1062, 0.9493], ["O", 0.5641, 0.0511, 0.5055], ["O", 0.3946, 0.327, 0.974], ["O", 0.4588, 0.5886, 0.8674], ["O", 0.5802, 0.9522, 0.7945], ["O", 0.7866, 0.564, 0.7983], ["O", 0.4107, 0.3624, 0.8672], ["B", 0.1062, 0.5269, 0.6663], ["Ti", 0.7429, 0.5371, 0.7418], ["O", 0.981, 0.1399, 0.7509], ["O", 0.0677, 0.0042, 0.6837], ["B", 0.925, 0.4594, 0.6192], ["O", 0.8272, 0.2091, 0.683], ["O", 0.7093, 0.2004, 0.5179], ["O", 0.5707, 0.7564, 0.5615], ["O", 0.9409, 0.826, 0.7493], ["Ti", 0.7517, 0.0402, 0.687], ["O", 0.8568, 0.9705, 0.7989], ["O", 0.5202, 0.9376, 0.6125], ["O", 0.8562, 0.5648, 0.6187], ["Ti", 0.1088, 0.1355, 0.7078], ["B", 0.3841, 0.6418, 0.7627], ["O", 0.261, 0.956, 0.868], ["Ti", 0.1134, 0.7657, 0.623], ["O", 0.037, 0.2386, 0.6679], ["O", 0.237, 0.2297, 0.766], ["O", 0.7036, 0.3338, 0.5947], ["O", 0.2171, 0.31, 0.9312], ["O", 0.0477, 0.4892, 0.6297], ["O", 0.4928, 0.7201, 0.6513], ["O", 0.0502, 0.0558, 0.5115], ["O", 0.3995, 0.4664, 0.6626], ["Ti", 0.4494, 0.7974, 0.594], ["O", 0.614, 0.2145, 0.962], ["Ti", 0.0834, 0.5192, 0.5619], ["B", 0.6237, 0.4131, 0.5759], ["B", 0.7231, 0.2584, 0.9477], ["O", 0.2271, 0.4542, 0.5622], ["O", 0.8663, 0.7985, 0.8876], ["B", 0.0114, 0.5683, 0.9577], ["O", 0.98, 0.6364, 0.8632], ["O", 0.2572, 0.0996, 0.6865], ["O", 0.8558, 0.0027, 0.6412], ["B", 0.9452, 0.9075, 0.7806], ["Ti", 0.4497, 0.4416, 0.8156], ["O", 0.3553, 0.5411, 0.7855], ["O", 0.4001, 0.8631, 0.4732], ["O", 0.0653, 0.5182, 0.781], ["Ti", 0.8464, 0.9481, 0.9095], ["O", 0.0539, 0.9476, 0.7989], ["Ti", 0.3406, 0.028, 0.9103], ["O", 0.603, 0.1573, 0.8391], ["O", 0.2782, 0.7267, 0.9151], ["O", 0.6339, 0.0939, 0.5776], ["O", 0.296, 0.4945, 0.9497], ["Ti", 0.6291, 0.6421, 0.5268], ["O", 0.9411, 0.6619, 0.9389], ["O", 0.0987, 0.6775, 0.5756], ["Ti", 0.1021, 0.6035, 0.8278], ["O", 0.3604, 0.6498, 0.7196], ["O", 0.0413, 0.5284, 0.5071], ["Ti", 0.3564, 0.6178, 0.6606], ["B", 0.3824, 0.2459, 0.8682], ["B", 0.2254, 0.8212, 0.9366], ["O", 0.7227, 0.9984, 0.8668], ["O", 0.9902, 0.7576, 0.6608], ["Ti", 0.8525, 0.2348, 0.7538], ["B", 0.5463, 0.6735, 0.8649], ["B", 0.9241, 0.2695, 0.6654], ["O", 0.5417, 0.317, 0.6744], ["O", 0.8685, 0.3477, 0.493], ["B", 0.3063, 0.3695, 0.9514], ["O", 0.0722, 0.9248, 0.6048], ["O", 0.3815, 0.4032, 0.4907], ["B", 0.162, 0.1053, 0.5131], ["B", 0.0311, 0.4572, 0.7444], ["O", 0.6024, 0.4815, 0.8049], ["O", 0.3038, 0.9046, 0.9543], ["O", 0.7639, 0.7452, 0.511], ["O", 0.938, 0.4124, 0.5748], ["O", 0.3068, 0.9455, 0.7772], ["Ti", 0.3158, 0.5824, 0.8992], ["O", 0.5147, 0.7886, 0.9498], ["O", 0.8668, 0.6081, 0.7168], ["B", 0.6315, 0.1113, 0.533], ["O", 0.7379, 0.2299, 0.9044], ["O", 0.5047, 0.4024, 0.5794], ["O", 0.6304, 0.6008, 0.9856], ["B", 0.8333, 0.8448, 0.5174], ["O", 0.6897, 0.5081, 0.6613], ["B", 0.2879, 0.9804, 0.5594], ["Ti", 0.2029, 0.8964, 0.8162], ["B", 0.1586, 0.2086, 0.9444], ["O", 0.804, 0.3163, 0.9716], ["Ti", 0.6936, 0.0573, 0.8086], ["Ti", 0.6984, 0.348, 0.6693], ["Ti", 0.8331, 0.2919, 0.5537], ["B", 0.3422, 0.2842, 0.7512], ["O", 0.2073, 0.5277, 0.8627], ["O", 0.5061, 0.8792, 0.7137], ["O", 0.9016, 0.1646, 0.5751], ["O", 0.6307, 0.6528, 0.7308], ["O", 0.1056, 0.1776, 0.8237], ["O", 0.7301, 0.1102, 0.7452], ["B", 0.6833, 0.5618, 0.8208], ["O", 0.9875, 0.4562, 0.9537], ["Ti", 0.9296, 0.002, 0.5904]]}, "definitions": "The barrier for holes is the channel's valence edge less the insulator's, and that for electrons is the insulator's conduction edge less the channel's. By our own rule, the glass's valence edge passes over one filled level for every 20 anions, which in oxides usually puts it 0.2 to 0.7 eV under the highest, and with nitrogen can put it further. Its conduction edge passes over up to as many empty levels that are spread over fewer than ten atoms.", "run_times": ["r²SCAN and HSE06 on the channel's crystal in our DFT code (8 atoms): 41 s on 16 vCPUs (AMD EPYC).", "melt, quench and vibrations of the glass with PET-MAD, 6 runs (110 atoms): 1,914 to 2,860 s each on 4 vCPUs (AMD EPYC).", "r²SCAN relaxation of the glass in our DFT code, 6 runs (110 atoms): 242 to 987 s each on 16 vCPUs (AMD EPYC, Intel Xeon).", "levels of the glass in our DFT code, once with HSE06 and twice with dielectric-dependent PBE0, 6 runs (110 atoms): 272 to 730 s each on 16 vCPUs (AMD EPYC, Intel Xeon).", "melt and quench of the insulator on the channel with PET-MAD, 10 runs (243 atoms): 1,064 to 1,293 s each on 16 vCPUs (AMD EPYC).", "r²SCAN relaxation of the stack in our DFT code, 10 runs (243 atoms): 284 to 983 s each on 16 vCPUs (Intel Xeon)."]}